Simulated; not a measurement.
{"formula": "Cs2In4O7", "space_group": "P-31m", "property": "band gap", "method": {"name": "HSE06, without phonons or spin–orbit coupling, but for the values that name the coupling", "program": "dft", "known_error": "In our tests on 31 oxides and halides of Zn, Cd, Ga, In, Ge, Sn or Sb, HSE06's gap was nearly always narrower than the measured one, by 0.55 eV on average."}, "structure": {"cell": {"a": 5.729, "c": 7.468}, "sites": [["Cs", "2c", "1/3", "2/3", 0], ["In", "2d", "1/3", "2/3", 0.5], ["In", "2e", 0, 0, 0.2764], ["O", "1a", 0, 0, 0], ["O", "6k", 0.353, 0, 0.3413]], "relaxed_in": "r²SCAN", "starting_structure": "a calculated one, made by putting other elements into a structure from the Materials Project or the Crystallography Open Database and relaxing it with the learned potential PET-OMat"}, "values": {"band_gap_eV": 3.02, "gap_type": "indirect", "valence_top_at": "M", "conduction_bottom_at": "Γ", "least_direct_gap_eV": 3.12, "least_direct_gap_at": "Γ", "band_gap_with_spin_orbit_eV": 3.02}, "ground_state": {"method": "r²SCAN", "program": "dft", "energy_above_hull_meV_per_atom": 21, "band_gap_eV": 2.12, "magnetic_order": "none"}, "notes_on_the_results": {"notes": ["Spin–orbit coupling doesn't change the gap in r²SCAN on this structure, and so is taken not to change HSE06's."]}, "run_times": {"this_property": ["HSE06 single point with band energies (13 atoms, 48 k-points, bands at 3 k-points): 47 s on 16 vCPUs (Intel Xeon).", "r²SCAN+SOC single point with band energies (13 atoms, 48 k-points, with a search for the band edges over many further k-points): 9 s on 16 vCPUs (Intel Xeon).", "Together these used 15 vCPU-minutes.", "Of these, the runs added for a study of the band edges with spin–orbit coupling (methods run: r²SCAN+SOC) used 2.4 vCPU-minutes.", "A calculation may also rest on runs that weren't added for it."]}}